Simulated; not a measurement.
{"formula": "Ni", "space_group": "R-3m", "property": "magnetic ground state among collinear orders", "method": {"name": "r²SCAN", "program": "dft", "known_error": "On metals of V to Ni other than oxides and halides in our tests, it told rightly whether a magnet has a net moment or is an antiferromagnet in 82 of 96, made strong magnets' net moments 14% too large on average, and gave moments to 13 of 22 that have no magnetic order. Its competing phases and elements may have used one too. Put on one zero, their energies agreed within 0.13 meV per atom in nine of ten, but about one magnetic run in fifty ended in another state."}, "notes": ["The moments are spins alone, and a site's is that within a sphere whose radius is about 0.4 of its atom's shortest bond.", "A label such as Ni1 counts that element's sites, in the structure's order.", "Moments that are too large can reverse the polarisation's sign, as they do in iron.", "In our tests r²SCAN made most magnetic metals' net moments too large, a few by over half. A weak moment can be several times too large, and even a large one may not be real."], "caution": "Some of these results are doubtful; see the notes after them.", "values": {"magnetic_order": "ferromagnetic", "kind_of_order_is_decided_in_this_method": true, "net_moment_μB_per_formula_unit": 0.73, "magnetisation_T": 0.81, "site_moments_μB": {"Ni1": 0.84, "Ni2": 0.78}, "spin_polarisation_at_fermi_level_percent": -67, "list_of_orders": [{"order": "parallel spins", "energy_meV_per_magnetic_atom": 0}, {"order": "spins opposed in none of the Ni1–Ni1 pairs at 2.46 Å, none of the Ni1–Ni2 pairs at 2.46 Å and all of the Ni2–Ni2 pairs at 2.48 Å", "energy_meV_per_magnetic_atom": 31}, {"order": "spins opposed in none of the Ni1–Ni1 pairs at 2.46 Å, half of the Ni1–Ni2 pairs at 2.46 Å and half of the Ni2–Ni2 pairs at 2.48 Å", "energy_meV_per_magnetic_atom": 62}]}, "measured": ["Measured on Ni (Fm-3m): saturation magnetisation 0.609 T (300 K).", "Measured on Ni (phase not stated): saturation magnetisation 0.635 T (77 K).", "Measured on Ni (Fm-3m): saturation moment per atom 0.616 μB (near 0 K).", "Measured on Ni (Fm-3m): saturation moment per atom 0.6 μB (bulk value).", "Measured on Ni (Fm-3m): saturation moment per atom 0.6 μB (bulk)."], "structure": {"cell": {"a": 2.458, "c": 18.169}, "sites": [["Ni", "3a", 0, 0, 0], ["Ni", "6c", 0, 0, 0.2226]], "relaxed_in": "r²SCAN", "starting_structure": "a calculated one from the Alexandria database"}, "ground_state": {"method": "r²SCAN", "program": "dft", "energy_above_hull_meV_per_atom": 20}, "notes_on_the_results": {"notes": ["By their coarse meshes of k-points, the list's energies can be several meV off.", "The polarisation is averaged over about 0.1 eV, and is negative since it favours the minority spin.", "Another structure of this formula, a measured one (COD 9013024) in space group Fm-3m, lies 20 meV per atom below the crystal.", "This is the lowest state found from ten collinear starts. The list's distances and energies, per Ni, are from rougher runs with fewer k-points, on the structure relaxed from parallel spins. With the two compared states relaxed and with the full k-points, the best other state lies 29 meV per Ni higher. The list leaves out further states, from +94 up."]}}